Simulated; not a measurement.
{"formula": "Ti12Ga3Ge", "space_group": "Pmmm", "property": "relaxed structure and formation energy", "method": {"name": "r²SCAN", "program": "dft", "known_error": "On alloys and other crystals with few anions or none in our tests, it missed measured formation enthalpies by 0.05 eV per atom and volumes by 1.5% on average. Its competing phases and elements may have used any of our builds. Put on one zero, their energies agreed within 0.13 meV per atom in nine of ten, but about one magnetic run in fifty ended in another state."}, "notes": ["A learned potential took the relaxation's first steps, and DFT finished it. No distortion of lower symmetry was looked for, except any that an order of spins or orbitals brings, so the crystal may be unstable against one.", "The hull is built from a list of measured and predicted phases of these elements, in the same method. Most of those were relaxed by a learned potential and then loosely by DFT, which in a few left the potential's cell as it was.", "In our tests the cohesive energies of 22 transition metals missed by 0.4 eV per atom on average, and a compound carries its elements' errors in proportion.", "The states at the Fermi level are averaged over about 0.1 eV.", "A label such as Ti1 counts that element's sites, in the structure's order.", "The formation energy is relative to ω-Ti (lower in r²SCAN than its usual form), α-Ga and diamond Ge.", "Our list of phases has no other structure of this formula, so none was compared.", "r²SCAN can give a metal moments that are too large, or that the real one lacks, and can choose the wrong order."], "caution": "Some of these results are doubtful; see the notes after them.", "structure": {"cell": {"a": 5.082, "b": 5.056, "c": 10.099}, "sites": [["Ti", "2m", 0, 0.2499, 0], ["Ti", "2n", 0, 0.2498, 0.5], ["Ti", "2s", 0.5, 0, 0.1231], ["Ti", "2s", 0.5, 0, 0.3738], ["Ti", "4x", 0.2514, 0.5, 0.2515], ["Ga", "1f", 0.5, 0.5, 0], ["Ga", "2q", 0, 0, 0.2507], ["Ge", "1h", 0.5, 0.5, 0.5]], "relaxed_in": "r²SCAN", "before_relaxation": {"source": "a calculated one from the Alexandria database", "space_group": "Pmmm", "cell": {"a": 5.063, "b": 5.064, "c": 10.124}, "sites": [["Ti", "2m", 0, 0.2497, 0], ["Ti", "2n", 0, 0.2498, 0.5], ["Ti", "2s", 0.5, 0, 0.1247], ["Ti", "2s", 0.5, 0, 0.3746], ["Ti", "4x", 0.2498, 0.5, 0.2512], ["Ga", "1f", 0.5, 0.5, 0], ["Ga", "2q", 0, 0, 0.2507], ["Ge", "1h", 0.5, 0.5, 0.5]]}}, "values": {"formation_energy_eV_per_atom": -0.363, "energy_above_hull_meV_per_atom": 22, "cohesive_energy_eV_per_atom": 4.65, "band_gap_eV": 0.0, "states_at_fermi_level_per_eV_per_atom": 0.88, "unenhanced_sommerfeld_coefficient_mJ_per_K2_per_mol_of_atoms": 2.09, "density_g_per_cm3": 5.48, "volume_Å3_per_atom": 16.22, "magnetic_order": "ferrimagnetic", "kind_of_order_is_decided_in_this_method": false, "net_moment_μB_per_formula_unit": 1.33, "dimensions_of_bonding": 3, "is_polar": false, "nearest_neighbours_Å": {"Ti–Ti": 2.49, "Ti–Ge": 2.81, "Ti–Ga": 2.82}, "neighbours": {"Ti1 and Ti3": "10 Ti (2 at 2.49 to 2.53 and 8 at 3.10 to 3.11 Å) and 4 Ga at 2.82 to 2.85 Å", "Ti2 and Ti4": "10 Ti (2 at 2.53 to 2.55 and 8 at 3.08 to 3.11 Å), 2 Ga at 2.82 to 2.83 Å and 2 Ge at 2.83 to 2.84 Å", "Ti5": "10 Ti (2 at 2.53 to 2.56 and 8 at 3.08 to 3.11 Å), 1 Ge at 2.81 Å and 3 Ga (2 at 2.83 and 1 at 2.84 Å)", "Ga1 and Ga2": "12 Ti at 2.82 to 2.85 Å [icosahedron]", "Ge": "12 Ti (4 at 2.81, 4 at 2.83 and 4 at 2.84 Å) [icosahedron]"}, "lowest_mixture_of_other_formulas": [{"formula": "Ti3Ga", "space_group": "P6_3/mmc", "share_of_atoms": 0.75, "formation_energy_eV_per_atom": -0.346, "structure_is_from": "the Materials Project"}, {"formula": "Ti2Ge", "space_group": "P-62m", "share_of_atoms": 0.188, "formation_energy_eV_per_atom": -0.67, "structure_is_from": "Alexandria"}, {"formula": "Ti", "share_of_atoms": 0.062}], "energy_above_that_mixture_meV_per_atom": 22}, "notes_on_the_results": {"notes": ["The relaxed crystal is itself among the listed phases, one from Alexandria.", "The magnetic order is undecided, since the lowest states are too close to rank with confidence.", "In its magnetic order, a distortion shifts atoms by up to 0.01 Å, which is averaged out in the structure that is given."]}, "run_times": {"relaxation_and_ground_state": ["The learned potential PET-MAD, first guess at the structure, which DFT may not use (16 atoms): 11 s on 4 vCPUs (Intel Xeon).", "r²SCAN single point, 3 runs (spin-polarised): from 37 s (32 atoms, 72 k-points, light settings) to 1.7 min (32 atoms, 64 k-points, light settings) on one H100 GPU, summing to 3.2 min.", "r²SCAN single point, 3 runs (32 atoms, 64 k-points, spin-polarised, light settings): 79 s to 6.3 min each on 16 vCPUs, summing to 9.5 min.", "r²SCAN single point, 10 runs (spin-polarised, light settings): from 4.2 min to 54 min (both of those: 32 atoms, 72 k-points) on 4 vCPUs, summing to 2.6 h.", "r²SCAN relaxation, 4 runs (spin-polarised): from 26 s (16 atoms, 144 k-points, 6 steps) to 3.7 min (32 atoms, 72 k-points, 5 steps) on 16 vCPUs, summing to 7.2 min.", "r²SCAN relaxation (32 atoms, 72 k-points, spin-polarised, 5 steps): 7 s on one H100 GPU.", "r²SCAN single point, 20 runs: from 17 s (16 atoms, 144 k-points, light settings) to 7.5 min (32 atoms, 72 k-points, spin-polarised, light settings) on 4 vCPUs, summing to 49 min.", "r²SCAN single point, 13 runs (spin-polarised): from 9 s (16 atoms, 128 k-points, light settings) to 1.7 min (32 atoms, 192 k-points) on 16 vCPUs (AMD EPYC), summing to 8.0 min.", "r²SCAN single point, 3 runs (32 atoms, spin-polarised): from 6 s (192 k-points) to 6 s (64 k-points, light settings) on one H100 GPU, summing to 18 s.", "r²SCAN single point, with its SCF unconverged (32 atoms, 64 k-points, spin-polarised, light settings): 13 min on 4 vCPUs (AMD EPYC).", "r²SCAN single point with band energies (32 atoms, 192 k-points, bands at 91 k-points, spin-polarised): 8 s on one H100 GPU.", "Together these used 21 vCPU-hours and 3.8 min of an H100."]}}